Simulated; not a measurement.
{"formula": "CoSbS", "space_group": "Pbca", "property": "Bader charges", "method": {"name": "r²SCAN, with Bader's analysis of the density", "program": "our DFT code", "known_error": "In our tests on over 100 crystals, our DFT code's and VASP's mean charges of an element differed by 0.01 e in the median, and by about 0.3 e at most, in perchlorates, where our DFT code's match a calculation with all the electrons."}, "notes": ["A Bader charge is not an oxidation state: in a salt it's usually smaller, and in an alloy it also counts how the atoms share the space.", "Our own script averages the atoms' charges, and gives any maximum of the density on a bond between two like atoms of a non-metal or metalloid to those atoms.", "The values leave out spin–orbit coupling."], "caution": "The crystal's structure or ground state is in some doubt; see the notes after the results.", "values": {"mean_charges_e": {"Co": 0.25, "Sb": 0.47, "S": -0.72}, "mean_basin_volumes_Å3": {"Co": 11.4, "Sb": 20.7, "S": 18.3}}, "structure": {"cell": {"a": 5.822, "b": 5.947, "c": 11.643}, "sites": [["Co", "8c", 0.0138, 0.166, 0.1155], ["Sb", "8c", 0.1195, 0.0499, 0.3201], ["S", "8c", 0.1319, 0.6883, 0.5652]], "relaxed_in": "r²SCAN", "starting_structure": "a measured one from the Crystallography Open Database"}, "ground_state": {"method": "r²SCAN", "program": "our DFT code", "energy_above_hull_meV_per_atom": 0, "magnetic_order": "none"}, "notes_on_the_results": {"notes": ["The remaining notes are on the crystal's structure and ground state.", "Without spin–orbit coupling, a narrow gap in r²SCAN of a compound of Sb, Te, Hg or Tl can be too wide as well as too narrow."]}, "run_times": {"this_property": ["Our DFT code, r²SCAN single point with Bader charges (24 atoms, 100 k-points): 22 s on 16 vCPUs (AMD EPYC)."]}}